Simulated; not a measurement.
{"formula": "Ca2PdSb", "space_group": "P2_1/m", "property": "relaxed structure and formation energy", "method": {"name": "r²SCAN+rVV10", "program": "dft"}, "notes": ["A learned potential took the relaxation's first steps, and DFT finished it. No distortion of lower symmetry was looked for, except any that an order of spins or orbitals brings, so the crystal may be unstable against one.", "The values with spin–orbit coupling rest on a further run, with no atom moved and the spins started along c. All the others leave it out.", "The hull is built from a list of measured and predicted phases of these elements, in the same method. Most of those were relaxed by a learned potential and then loosely by DFT, which in a few left the potential's cell as it was.", "In our tests the cohesive energies of 22 transition metals missed by 0.4 eV per atom on average, and a compound carries its elements' errors in proportion.", "The states at the Fermi level are averaged over about 0.1 eV.", "A label such as Ca1 counts that element's sites, in the structure's order.", "The formation energy is relative to fcc Ca, fcc Pd (ferromagnetic in r²SCAN+rVV10, unlike the real metal; the moments lower that metal by about 10 meV per Pd atom) and rhombohedral Sb.", "Our list of phases has no other structure of this formula, so none was compared."], "caution": "Some of these results are doubtful; see the notes after them.", "values": {"formation_energy_eV_per_atom": -0.901, "energy_above_hull_meV_per_atom": 126, "cohesive_energy_eV_per_atom": 3.82, "band_gap_eV": 0.0, "states_at_fermi_level_per_eV_per_atom": 0.53, "unenhanced_sommerfeld_coefficient_mJ_per_K2_per_mol_of_atoms": 1.26, "density_g_per_cm3": 4.85, "volume_Å3_per_atom": 26.39, "magnetic_order": "ferromagnetic", "kind_of_order_is_decided_in_this_method": false, "net_moment_μB_per_formula_unit": 0.37, "formation_energy_with_spin_orbit_eV_per_atom": -0.899, "band_gap_with_spin_orbit_eV": 0.0, "dimensions_of_bonding": 3, "is_polar": false, "nearest_neighbours_Å": {"Pd–Sb": 2.76, "Ca–Pd": 3.06}, "neighbours": {"Ca1": "3 Pd (1 at 3.06 and 2 at 3.19 Å), 4 Sb (1 at 3.12, 1 at 3.17 and 2 at 3.22 Å) and 4 Ca (2 at 3.76 and 2 at 3.88 Å)", "Ca2": "4 Pd (1 at 3.13, 2 at 3.16 and 1 at 3.24 Å), 3 Sb (1 at 3.15 and 2 at 3.24 Å) and 7 Ca at 3.82 to 4.00 Å", "Pd": "2 Sb at 2.76 Å (113° apart) and 7 Ca at 3.06 to 3.24 Å", "Sb": "2 Pd at 2.76 Å (113° apart) and 7 Ca at 3.12 to 3.24 Å"}, "lowest_mixture_of_other_formulas": [{"formula": "Ca5Sb3", "space_group": "Pnma", "share_of_atoms": 0.4, "formation_energy_eV_per_atom": -1.196, "structure_is_from": "the Materials Project"}, {"formula": "CaPd2", "space_group": "Fd-3m", "share_of_atoms": 0.3, "formation_energy_eV_per_atom": -0.697, "structure_is_from": "the Materials Project"}, {"formula": "Ca3PdSb2", "space_group": "Pnma", "share_of_atoms": 0.3, "formation_energy_eV_per_atom": -1.132, "structure_is_from": "Alexandria"}], "energy_above_that_mixture_meV_per_atom": 126}, "structure": {"cell": {"a": 5.947, "b": 4.597, "c": 8.222, "beta": 110.08}, "sites": [["Ca", "2e", 0.1908, 0.25, 0.4206], ["Ca", "2e", 0.7265, 0.25, 0.9342], ["Pd", "2e", 0.1662, 0.25, 0.7862], ["Sb", "2e", 0.6324, 0.25, 0.289]], "relaxed_in": "r²SCAN+rVV10", "before_relaxation": {"source": "a calculated one from the Alexandria database", "space_group": "P2_1/m", "cell": {"a": 6.002, "b": 4.647, "c": 8.255, "beta": 109.84}, "sites": [["Ca", "2e", 0.1903, 0.25, 0.4194], ["Ca", "2e", 0.7268, 0.25, 0.9326], ["Pd", "2e", 0.1665, 0.25, 0.7875], ["Sb", "2e", 0.6344, 0.25, 0.291]]}}, "notes_on_the_results": {"notes": ["The magnetic order is undecided, since no order with opposed spins was tried. DFT often gives a metal weak moments that the real one lacks, so this one's may not be real.", "Its states at the Fermi level have no value with spin–orbit coupling, since the ground state and the further runs with it and without it don't all have the same net moment, which may or may not be the coupling's doing."], "on_the_method": {"known_error": "On compounds with a large volume per atom in our tests, it missed measured formation enthalpies by 0.06 eV per atom and volumes by 1.7% on average. Its competing phases and elements may have used any of our builds. Put on one zero, their energies agreed within 0.13 meV per atom in nine of ten, but about one magnetic run in fifty ended in another state."}}, "run_times": {"relaxation_and_ground_state": ["The learned potential PET-MAD, first guess at the structure, which DFT may not use (8 atoms): 16 s on 4 vCPUs (AMD EPYC).", "r²SCAN+rVV10 single point, 2 runs (8 atoms): 7 s (160 k-points, light settings) and 12 s (50 k-points, spin-polarised) on 4 vCPUs (AMD EPYC).", "r²SCAN+rVV10 single point, 4 runs (8 atoms, spin-polarised): from 14 s (160 k-points, light settings) to 42 s (486 k-points) on 16 vCPUs (Intel Xeon), summing to 94 s.", "r²SCAN+rVV10 relaxation (8 atoms, 200 k-points, spin-polarised, 5 steps): 40 s on 16 vCPUs (Intel Xeon).", "r²SCAN+rVV10 single point with band energies (8 atoms, 486 k-points, bands at 311 k-points, spin-polarised): 63 s on 16 vCPUs (Intel Xeon).", "r²SCAN+rVV10 single point with density of states, 2 runs (8 atoms, 96 k-points, 768-point k-mesh for the density of states, spin-polarised): 21 to 23 s each on 16 vCPUs (Intel Xeon).", "r²SCAN+rVV10+SOC single point with density of states (8 atoms, 96 k-points, 768-point k-mesh for the density of states): 1.8 min on 16 vCPUs (Intel Xeon).", "Together these used 95 vCPU-minutes."]}}